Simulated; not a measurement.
{"material": "amorphous Al₈₀Zr₂₀ oxynitride with 16% N", "family": "silicate glasses and oxynitrides", "design": {"base": "Al", "second": "Zr", "second_percent": 20, "third": null, "third_percent": 0, "fourth": null, "fourth_percent": 0, "nitrogen": 16}, "nominal_atomic_percent": {"Al": 32.24, "N": 9.55, "O": 50.15, "Zr": 8.06}, "method": "One cell of this glass, which learned potentials quenched from the melt and DFT then relaxed. One cell's values scatter about the glass's. Springs kept the hot anions from pairing. So fast a quench leaves more disorder than a real glass has, and the composition may really crystallise or unmix. VASP then calculated the cells in r²SCAN+rVV10 at one k-point, without spin. A cell counts as relaxed if no force is over 0.15 eV/Å. A learned potential proposes how the ions follow a strain or a field, and directions in which it slides are pinned. That can leave one cell's modulus a fifth too high. The moduli are Voigt's averages, an upper bound. Neighbours are counted within 1.32 times the cation's usual distance to its three nearest anions, and their means are over the cations. The mean bond length averages each kind of bond's median. The formation energy is from the elements' crystals and molecules, whose runs had their own cutoff and k-meshes, with no correction. The electrons' responses are plain r²SCAN's. The spectrum is of independent electrons on a finer mesh, with the empty bands raised by HSE06's shift. Tauc's line is fitted where α is 30,000 to 200,000 per cm, and no gap is given where it ends well below the cells' lowest transitions. The index is at 633 nm, from ε∞ in a finite field, with that spectrum's dispersion.", "check_against_measurements": {"summary": "Against measurements on dense films and bulk glasses of oxides and oxynitrides, this method's mean error, and its root-mean-square error in a change, were: density 1% low and 5% (45 cases); Young's modulus 18% low and 21% (29 cases); index 1% high and 3% (34 cases); dielectric constant κ 3% low and 37% (76 cases); Tauc gap 13% low and 23% (31 cases, and 1 with no value). Over amorphous materials of all sorts, they were 1% high and 2% for 50 bond lengths, and 1% high and 13% for 53 coordination numbers. No formation energy or thermal conductivity was compared.", "properties": {"density": {"bar": "met", "least_change_taken_as_resolved": "12%"}, "Young's modulus": {"bar": "missed, with an error in a change of 21% (23% among films), against a bar of 11% and 64% for predicting no change", "least_change_taken_as_resolved": "26%"}, "refractive index": {"bar": "missed, with an error in a change of 4.1% among films, against a bar of 3.5% and 19% for predicting no change", "least_change_taken_as_resolved": "7%"}, "dielectric constant κ": {"bar": "missed, with an error in a change of 37% (45% among films), against a bar of 15% and 90% for predicting no change", "least_change_taken_as_resolved": "57%"}, "Tauc gap": {"bar": "missed, with an error in a change of 23%, against a bar of 9% and 39% for predicting no change", "least_change_taken_as_resolved": "26%"}, "mean bond length": {"bar": "missed, with an error in a change of 2.7% among films, against a bar of 2% and 22% for predicting no change", "least_change_taken_as_resolved": "4%"}, "mean coordination number": {"bar": "missed, with an error in a change of 13% (15% among films), against a bar of 10% and 69% for predicting no change", "least_change_taken_as_resolved": "17%"}}}, "atoms_in_the_cell": {"Al": 31, "N": 9, "O": 49, "Zr": 8}, "density_g_per_cm3": 3.694, "youngs_modulus_gpa": 145.8, "mean_coordination": 4.769, "mean_bond_length_angstrom": 1.906, "formation_energy_ev_per_atom": -2.963, "bulk_modulus_gpa": 124.63, "shear_modulus_gpa": 55.861, "failures": [], "structure_from_the_learned_potential": {"cubic_cell_side_angstrom": 10.366, "positions_angstrom": {"Al": [[3.987, 9.108, 6.696], [1.453, 0.296, 7.952], [8.26, 5.44, 4.478], [7.698, 2.138, 6.422], [9.932, 8.742, 0.171], [1.253, 8.766, 5.446], [9.217, 8.539, 3.577], [2.274, 7.842, 8.424], [4.417, 3.363, 0.56], [9.008, 9.505, 6.994], [6.272, 9.513, 2.94], [1.4, 1.138, 4.888], [8.776, 0.877, 9.022], [7.882, 6.462, 9.857], [6.824, 7.276, 7.068], [8.217, 3.609, 8.346], [8.778, 0.644, 1.624], [3.216, 9.81, 3.697], [4.176, 7.062, 2.903], [6.094, 10.246, 7.554], [6.93, 9.256, 0.148], [5.866, 4.129, 6.167], [7.182, 6.594, 2.25], [4.886, 0.498, 0.04], [8.788, 0.625, 4.396], [2.834, 8.993, 0.623], [4.622, 1.304, 4.983], [1.282, 8.168, 2.696], [0.595, 5.716, 3.513], [4.262, 6.183, 6.172], [4.909, 7.784, 8.969]], "N": [[1.024, 4.675, 7.331], [3.848, 7.366, 7.475], [8.564, 10.06, 0.067], [3.068, 8.482, 2.388], [8.687, 2.577, 9.741], [5.591, 9.568, 9.224], [7.774, 0.523, 7.435], [8.113, 9.957, 3.033], [5.036, 3.082, 4.722]], "O": [[4.136, 4.504, 6.779], [6.669, 3.196, 7.476], [7.183, 7.626, 0.76], [9.21, 2.867, 7.013], [5.339, 3.49, 2.037], [4.688, 0.551, 6.605], [8.481, 7.824, 7.125], [5.819, 7.745, 2.895], [8.339, 7.051, 3.586], [10.101, 8.595, 1.969], [5.906, 8.733, 6.607], [1.441, 6.446, 9.191], [8.101, 2.247, 2.16], [0.605, 7.442, 4.231], [3.014, 1.224, 4.138], [6.112, 5.964, 6.127], [1.292, 9.805, 3.802], [9.575, 4.614, 3.475], [7.317, 1.46, 4.855], [9.396, 9.474, 5.237], [8.028, 5.341, 0.931], [10.112, 10.269, 8.242], [1.775, 1.814, 8.849], [1.308, 0.038, 6.231], [9.387, 7.38, 9.584], [8.481, 5.289, 8.575], [0.072, 1.391, 1.409], [3.948, 6.073, 4.403], [10.132, 1.779, 4.549], [0.771, 3.963, 0.506], [9.486, 5.636, 5.818], [1.713, 4.5, 4.153], [1.157, 6.4, 1.995], [6.846, 5.183, 3.293], [1.826, 2.537, 6.06], [3.77, 5.626, 1.893], [3.36, 4.202, 9.72], [0.972, 7.892, 7.037], [7.549, 3.922, 5.249], [2.828, 9.571, 8.126], [3.112, 8.791, 5.204], [2.945, 3.046, 1.695], [5.03, 10.277, 3.902], [5.055, 2.117, 9.955], [6.425, 6.882, 8.786], [3.568, 7.638, 10.112], [5.932, 10.173, 1.329], [3.203, 0.356, 0.615], [1.274, 8.979, 10.194]], "Zr": [[9.161, 3.634, 1.004], [2.551, 3.559, 7.703], [6.736, 3.16, 3.424], [0.139, 3.746, 5.653], [1.703, 1.966, 0.541], [10.122, 6.35, 7.728], [3.613, 4.113, 3.45], [2.158, 5.524, 0.412]]}}, "structure_relaxed_by_dft": {"cubic_cell_side_angstrom": 10.363, "positions_angstrom": {"Al": [[3.99, 9.097, 6.698], [1.46, 0.298, 7.944], [8.26, 5.436, 4.454], [7.697, 2.136, 6.427], [9.932, 8.742, 0.167], [1.249, 8.772, 5.438], [9.216, 8.539, 3.571], [2.262, 7.853, 8.419], [4.404, 3.34, 0.591], [9.028, 9.49, 6.993], [6.27, 9.516, 2.943], [1.392, 1.138, 4.878], [8.794, 0.879, 9.023], [7.881, 6.463, 9.846], [6.824, 7.272, 7.061], [8.23, 3.604, 8.354], [8.777, 0.654, 1.624], [3.219, 9.815, 3.696], [4.173, 7.054, 2.908], [6.102, 10.242, 7.551], [6.93, 9.256, 0.149], [5.868, 4.13, 6.183], [7.168, 6.595, 2.245], [4.887, 0.501, 0.038], [8.772, 0.621, 4.401], [2.838, 8.999, 0.618], [4.621, 1.308, 4.989], [1.28, 8.172, 2.686], [0.574, 5.719, 3.512], [4.257, 6.179, 6.173], [4.905, 7.775, 8.969]], "N": [[0.996, 4.658, 7.333], [3.84, 7.359, 7.48], [8.563, 10.063, 0.067], [3.072, 8.483, 2.385], [8.737, 2.58, 9.75], [5.593, 9.561, 9.219], [7.79, 0.515, 7.435], [8.106, 9.958, 3.033], [5.028, 3.09, 4.747]], "O": [[4.138, 4.506, 6.798], [6.675, 3.19, 7.484], [7.185, 7.629, 0.758], [9.206, 2.862, 7.013], [5.323, 3.487, 2.068], [4.694, 0.548, 6.607], [8.477, 7.819, 7.113], [5.814, 7.744, 2.896], [8.34, 7.048, 3.575], [10.095, 8.599, 1.961], [5.9, 8.726, 6.606], [1.441, 6.444, 9.167], [8.095, 2.251, 2.158], [0.602, 7.451, 4.22], [3.013, 1.225, 4.151], [6.108, 5.96, 6.131], [1.295, 9.809, 3.795], [9.553, 4.611, 3.408], [7.305, 1.461, 4.863], [9.4, 9.468, 5.231], [7.999, 5.333, 0.912], [10.122, 10.253, 8.248], [1.779, 1.817, 8.832], [1.294, 0.048, 6.226], [9.383, 7.382, 9.578], [8.475, 5.291, 8.555], [0.084, 1.367, 1.427], [3.941, 6.066, 4.407], [10.118, 1.776, 4.549], [0.782, 3.981, 0.541], [9.519, 5.636, 5.766], [1.692, 4.498, 4.143], [1.158, 6.407, 1.998], [6.835, 5.183, 3.291], [1.832, 2.54, 6.05], [3.772, 5.624, 1.887], [3.329, 4.17, 9.751], [0.963, 7.903, 7.024], [7.556, 3.927, 5.251], [2.83, 9.572, 8.112], [3.107, 8.8, 5.206], [2.947, 3.001, 1.724], [5.03, 10.28, 3.905], [5.09, 2.124, 9.975], [6.426, 6.881, 8.78], [3.562, 7.625, 10.116], [5.924, 10.164, 1.331], [3.198, 0.363, 0.591], [1.281, 8.959, 10.178]], "Zr": [[9.163, 3.658, 1.028], [2.546, 3.552, 7.7], [6.735, 3.156, 3.438], [0.139, 3.735, 5.648], [1.683, 1.991, 0.531], [10.126, 6.343, 7.715], [3.606, 4.095, 3.457], [2.174, 5.563, 0.408]]}}, "run_times": ["melt and quench on the learned potential PET-MAD-S 1.6 (with VASP's single points, to correct its pressure), 6 runs (97 to 104 atoms): 5,369 to 9,700 s each on 4 vCPUs (AMD EPYC).", "r²SCAN+rVV10 relaxation in VASP, 6 runs (97 to 104 atoms): 188 to 534 s each on 16 vCPUs (AMD EPYC, Intel Xeon).", "r²SCAN response to a field in VASP, 4 runs (97 to 104 atoms): 565 to 1,370 s each on 16 vCPUs (AMD EPYC, Intel Xeon).", "r²SCAN+rVV10 force constants in VASP, 4 runs (97 to 104 atoms): 354 to 523 s each on 16 vCPUs (Intel Xeon).", "r²SCAN+rVV10 elastic constants in VASP, 6 runs (97 to 104 atoms): 629 to 1,268 s each on 16 vCPUs (AMD EPYC, Intel Xeon).", "HSE06 levels in VASP, 4 runs (97 to 104 atoms): 58 to 96 s each on 16 vCPUs (AMD EPYC, Intel Xeon).", "r²SCAN optical spectrum in VASP, 4 runs (97 to 104 atoms): 327 to 998 s each on 16 vCPUs (AMD EPYC, Intel Xeon)."]}